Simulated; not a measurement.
{"material": "amorphous B₆₂H₂₁Si₁₇ at 2.170 g/cm³", "family": "covalent amorphous films", "design": {"base": "B", "second": "H", "second_percent": 21, "third": "Si", "third_percent": 17, "fourth": null, "fourth_percent": 0, "packing": 98}, "nominal_atomic_percent": {"B": 62.0, "H": 21.0, "Si": 17.0}, "method": "One cell of this glass, which learned potentials quenched from the melt and DFT then relaxed. One cell's values scatter about the glass's. Springs hindered gas molecules from forming while it was hot, and where there is Si they also hinder any O from bonding to C or H. The density is an input. So fast a quench leaves far more dangling bonds than a real film has, and the composition may really crystallise or unmix. VASP then calculated the cells in r²SCAN+rVV10 at one k-point, without spin. A cell counts as relaxed if no force is over 0.15 eV/Å. A learned potential proposes how the ions follow a strain or a field, and directions in which it slides are pinned. That can leave one cell's modulus a fifth too high. The moduli are Voigt's averages, an upper bound. Neighbours are counted within 0.4 Å of the sum of their covalent radii but not across four-membered rings, and their means are over the atoms other than hydrogen. The mean bond length averages each kind of bond's median, and leaves out bonds to hydrogen. The formation energy is from the elements' crystals and molecules, whose runs had their own cutoff and k-meshes, with no correction. The electrons' responses are plain r²SCAN's. The spectrum is of independent electrons on a finer mesh, with the empty bands raised by HSE06's shift. The index is at 633 nm, from ε∞ in a finite field, with that spectrum's dispersion. A defect's absorption can pull a cell's index below √ε∞.", "check_against_measurements": {"summary": "Against measurements on deposited films, at their measured densities, this method's mean error, and its root-mean-square error in a change, were: Young's modulus 15% high and 31% (9 cases, and 4 with no value); index 31% high and 76% (10 cases, and 7 with no value); dielectric constant κ 4% low and 23% (13 cases, and 1 with no value). Over amorphous materials of all sorts, they were 1% high and 2% for 50 bond lengths, and 1% high and 13% for 53 coordination numbers. The index did no better than predicting no change. No formation energy or thermal conductivity was compared.", "properties": {"Young's modulus": {"bar": "missed, with an error in a change of 31%, against a bar of 22% and 143% for predicting no change", "least_change_taken_as_resolved": "37%"}, "dielectric constant κ": {"bar": "missed, with an error in a change of 23%, against a bar of 15% and 40% for predicting no change", "least_change_taken_as_resolved": "27%"}, "mean bond length": {"bar": "missed, with an error in a change of 2.7% among films, against a bar of 2% and 22% for predicting no change", "least_change_taken_as_resolved": "4%"}, "mean coordination number": {"bar": "missed, with an error in a change of 13% (15% among films), against a bar of 10% and 69% for predicting no change", "least_change_taken_as_resolved": "17%"}}, "failed": {"refractive index": "an error in a change of 76%, against a bar of 3.5% and 18% for predicting no change"}}, "atoms_in_the_cell": {"B": 73, "H": 25, "Si": 20}, "density_g_per_cm3": 2.17, "youngs_modulus_gpa": 171.62, "mean_coordination": 5.559, "mean_bond_length_angstrom": 1.878, "formation_energy_ev_per_atom": 0.167, "pressure_gpa": 2.489, "bulk_modulus_gpa": 106.528, "shear_modulus_gpa": 69.68, "hse06_gap_between_levels_at_gamma_ev": 0.693, "failures": ["It gave no response to a field. Its ε∞ was very uneven or far too large, as a level in the gap can make it, and is left out."], "structure_from_the_learned_potential": {"cubic_cell_side_angstrom": 10.174, "positions_angstrom": {"B": [[6.903, 10.145, 7.819], [0.212, 6.882, 5.453], [5.997, 0.588, 1.298], [4.554, 3.407, 1.838], [5.257, 0.355, 8.218], [7.627, 1.269, 6.917], [2.703, 6.751, 6.962], [0.263, 9.559, 9.383], [1.245, 0.889, 3.362], [5.007, 9.775, 5.448], [0.029, 8.42, 0.57], [1.84, 6.156, 8.297], [3.816, 6.082, 2.541], [2.742, 0.213, 0.514], [5.287, 2.451, 5.627], [0.437, 3.422, 6.876], [6.214, 7.752, 9.967], [4.127, 1.148, 5.549], [5.539, 1.095, 4.527], [9.673, 4.485, 7.857], [6.873, 10.039, 5.914], [0.441, 3.958, 5.212], [5.635, 6.048, 2.542], [6.93, 1.768, 5.411], [5.839, 9.023, 0.873], [6.446, 2.641, 6.91], [1.617, 1.642, 0.615], [6.481, 1.582, 8.245], [1.92, 9.456, 3.134], [2.761, 5.538, 5.752], [2.622, 9.06, 1.654], [7.48, 1.536, 1.689], [4.611, 4.649, 3.073], [3.732, 4.165, 0.39], [9.361, 9.39, 2.031], [4.762, 1.843, 7.285], [0.27, 9.562, 3.476], [6.319, 0.699, 2.982], [9.134, 9.791, 0.32], [9.667, 5.4, 5.029], [1.755, 8.916, 0.05], [0.875, 8.454, 2.139], [6.24, 9.511, 4.111], [6.229, 5.496, 0.909], [0.924, 7.146, 7.11], [7.638, 8.717, 4.888], [3.212, 4.475, 2.045], [9.419, 5.945, 6.732], [5.622, 9.268, 7.036], [6.514, 7.521, 1.573], [9.717, 0.892, 3.051], [1.076, 3.275, 1.431], [4.801, 8.471, 4.299], [0.18, 5.974, 8.333], [7.553, 7.27, 9.069], [3.383, 5.778, 0.934], [7.359, 6.514, 0.366], [2.596, 0.623, 2.202], [4.161, 0.089, 6.948], [0.487, 1.774, 1.927], [9.231, 4.24, 6.206], [1.296, 4.403, 8.192], [2.796, 5.047, 7.383], [4.77, 5.429, 10.049], [4.751, 6.951, 9.415], [6.033, 4.344, 2.113], [9.057, 0.914, 1.45], [1.565, 0.514, 9.457], [1.902, 7.033, 5.499], [10.137, 1.083, 10.12], [1.95, 4.036, 6.165], [5.485, 3.94, 0.438], [1.259, 5.532, 4.716]], "H": [[7.234, 7.658, 5.373], [3.894, 5.439, 5.262], [8.798, 1.41, 7.012], [3.975, 2.532, 7.853], [0.446, 3.145, 4.353], [6.653, 3.772, 7.197], [5.747, 6.185, 6.815], [2.293, 6.284, 0.618], [1.509, 5.483, 3.564], [8.859, 4.07, 8.625], [3.595, 7.518, 7.133], [3.821, 4.616, 7.782], [6.152, 5.135, 5.339], [3.107, 9.818, 7.265], [0.423, 2.269, 7.115], [1.939, 0.883, 8.397], [9.647, 1.903, 9.406], [6.3, 6.276, 3.515], [8.83, 5.461, 4.181], [3.11, 6.653, 3.317], [8.195, 3.755, 5.98], [2.656, 3.124, 5.863], [5.089, 7.428, 4.81], [1.342, 0.862, 6.307], [2.055, 3.869, 2.329]], "Si": [[5.732, 7.36, 7.714], [7.994, 8.137, 2.847], [7.841, 3.587, 2.242], [7.604, 9.241, 9.395], [2.088, 3.413, 9.771], [2.819, 7.356, 9.504], [4.395, 8.132, 2.335], [5.053, 4.263, 4.89], [2.198, 0.859, 5.104], [6.47, 2.257, 10.152], [10.151, 8.891, 7.453], [9.648, 8.764, 5.118], [8.132, 1.917, 3.775], [9.358, 6.588, 10.004], [2.805, 8.68, 4.738], [4.6, 0.08, 10.053], [4.432, 1.498, 2.419], [8.287, 7.46, 7.27], [9.945, 6.782, 2.388], [9.73, 4.648, 1.307]]}}, "structure_relaxed_by_dft": {"cubic_cell_side_angstrom": 10.174, "positions_angstrom": {"B": [[6.9, 10.115, 7.828], [0.198, 6.878, 5.494], [5.99, 0.609, 1.325], [4.524, 3.452, 1.888], [5.258, 0.345, 8.227], [7.624, 1.222, 6.874], [2.742, 6.759, 6.957], [0.225, 9.562, 9.353], [1.251, 0.869, 3.378], [4.976, 9.727, 5.492], [10.165, 8.405, 0.52], [1.839, 6.134, 8.269], [3.85, 6.158, 2.529], [2.744, 0.209, 0.487], [5.284, 2.45, 5.642], [0.49, 3.396, 6.808], [6.162, 7.768, 10.006], [4.108, 1.126, 5.581], [5.454, 1.104, 4.516], [9.711, 4.431, 7.818], [6.873, 9.983, 5.915], [0.45, 3.949, 5.155], [5.678, 6.114, 2.557], [6.909, 1.74, 5.379], [5.907, 9.102, 0.848], [6.455, 2.622, 6.914], [1.681, 1.643, 0.562], [6.508, 1.565, 8.237], [1.899, 9.388, 3.075], [2.791, 5.582, 5.714], [2.661, 9.097, 1.636], [7.489, 1.546, 1.699], [4.646, 4.735, 3.086], [3.699, 4.186, 0.45], [9.356, 9.371, 1.999], [4.787, 1.84, 7.288], [0.27, 9.542, 3.434], [6.296, 0.7, 3.009], [9.112, 9.796, 0.321], [9.658, 5.398, 5.045], [1.697, 8.9, 0.073], [0.897, 8.453, 2.031], [6.202, 9.499, 4.162], [6.287, 5.449, 0.881], [0.981, 7.177, 7.121], [7.626, 8.683, 4.841], [3.214, 4.575, 2.112], [9.356, 5.853, 6.719], [5.616, 9.214, 7.097], [6.471, 7.512, 1.564], [9.731, 0.896, 3.051], [0.861, 3.223, 1.226], [4.768, 8.451, 4.34], [0.178, 5.945, 8.27], [7.507, 7.323, 9.073], [3.474, 5.914, 0.878], [7.335, 6.515, 0.338], [2.575, 0.671, 2.174], [4.159, 0.08, 6.97], [0.485, 1.746, 1.893], [9.24, 4.171, 6.168], [1.326, 4.369, 8.146], [2.814, 5.034, 7.326], [4.781, 5.319, 9.952], [4.619, 6.884, 9.613], [6.023, 4.36, 2.117], [9.059, 0.902, 1.435], [1.556, 0.454, 9.438], [1.89, 7.072, 5.509], [10.14, 1.087, 10.115], [1.984, 4.061, 6.047], [5.458, 3.908, 0.461], [1.249, 5.554, 4.723]], "H": [[7.243, 7.652, 5.436], [3.903, 5.554, 5.188], [8.8, 1.369, 6.956], [4.002, 2.528, 7.869], [0.477, 3.162, 4.268], [6.704, 3.753, 7.183], [5.669, 6.114, 7.005], [2.287, 6.286, 0.638], [1.452, 5.576, 3.544], [8.923, 3.999, 8.611], [3.664, 7.498, 7.154], [3.849, 4.597, 7.721], [6.093, 5.182, 5.438], [3.119, 9.763, 7.282], [0.508, 2.245, 7.052], [1.976, 0.807, 8.388], [9.659, 1.911, 9.387], [6.33, 6.303, 3.543], [8.824, 5.494, 4.19], [3.128, 6.705, 3.311], [8.237, 3.625, 5.926], [2.697, 3.175, 5.678], [5.053, 7.391, 4.824], [1.398, 0.939, 6.394], [2.141, 4.172, 2.504]], "Si": [[5.645, 7.299, 7.882], [8.005, 8.118, 2.811], [7.807, 3.571, 2.259], [7.526, 9.296, 9.492], [2.121, 3.392, 9.76], [2.696, 7.327, 9.543], [4.39, 8.169, 2.358], [5.043, 4.284, 4.914], [2.193, 0.809, 5.17], [6.46, 2.233, 10.169], [10.162, 8.906, 7.426], [9.641, 8.755, 5.095], [8.17, 1.923, 3.804], [9.368, 6.624, 9.936], [2.766, 8.733, 4.733], [4.599, 0.105, 10.063], [4.425, 1.536, 2.484], [8.386, 7.405, 7.358], [10.006, 6.755, 2.501], [9.646, 4.709, 1.325]]}}, "run_times": ["melt and quenches on learned NEPs in LAMMPS, and an anneal on PET-MAD-S 1.6, 6 runs (116 to 118 atoms): 3,557 to 6,649 s each on 4 vCPUs (AMD EPYC, Intel Xeon).", "r²SCAN+rVV10 relaxation in VASP, 6 runs (116 to 118 atoms): 428 to 698 s each on 16 vCPUs (AMD EPYC, Intel Xeon).", "r²SCAN response to a field in VASP, with no result: 50 s on 16 vCPUs (AMD EPYC).", "r²SCAN+rVV10 elastic constants in VASP, 6 runs (116 to 118 atoms): 459 to 845 s each on 16 vCPUs (AMD EPYC, Intel Xeon).", "HSE06 levels in VASP, 4 runs (116 to 118 atoms): 38 to 64 s each on 16 vCPUs (AMD EPYC, Intel Xeon).", "r²SCAN optical spectrum in VASP, 4 runs (116 to 118 atoms): 186 to 243 s each on 16 vCPUs (AMD EPYC, Intel Xeon).", "r²SCAN response to a field in VASP, 3 runs (116 to 118 atoms): 591 to 994 s each on 16 vCPUs (AMD EPYC, Intel Xeon).", "r²SCAN+rVV10 force constants in VASP, 3 runs (116 to 118 atoms): 463 to 515 s each on 16 vCPUs (AMD EPYC)."]}